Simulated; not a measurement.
{"formula": "CaGeBr4", "space_group": "C2", "property": "spin–orbit splittings at the band edges", "method": {"name": "r²SCAN with spin–orbit coupling", "program": "dft", "known_error": "In our tests on 11 semiconductors with no atom heavier than tellurium, r²SCAN's split-off energies were typically 5% under the measured ones (in Carrier and Wei, arXiv:cond-mat/0403409), while its gaps are usually too narrow, and its spin splittings have had only one test against measurement (Sakano et al., arXiv:1205.3005)."}, "notes": ["The bands, and so the gap, were made self-consistent with spin–orbit coupling, with no atom moved.", "Coordinates of k are in the reciprocal axes of the conventional cell.", "The remaining notes are on the crystal's structure and ground state.", "The gap of a halide in r²SCAN+rVV10 is typically 25 to 35% too narrow, by our tests."], "values": {"r²SCAN_gap_without_the_coupling_eV": 3.09, "r²SCAN_gap_with_the_coupling_eV": 3.05, "valence_top_at": "near k = (0, 0.33, 0)", "conduction_bottom_at": "near k = (0.96, 0, 0)", "valence_spin_splitting_meV": 11, "conduction_spin_splitting_meV": 5, "conduction_spin_splitting_coefficient_α_eV_Å": 0.12}, "structure": {"cell": {"a": 14.352, "b": 4.17, "c": 7.132, "beta": 119.47}, "sites": [["Ca", "2a", 0, 0, 0], ["Ge", "2b", 0, 0.5376, 0.5], ["Br", "4c", 0.1253, 0.5026, 0.9524], ["Br", "4c", 0.1269, 0.9619, 0.4656]], "relaxed_in": "r²SCAN+rVV10", "starting_structure": "a calculated one from the Open Quantum Materials Database"}, "ground_state": {"method": "r²SCAN+rVV10", "program": "dft", "energy_above_hull_meV_per_atom": 7, "magnetic_order": "none"}, "notes_on_the_results": {"notes": ["Without the coupling, neither edge is a threefold level that lies clear of the other bands, so no split-off energy is given.", "Spins at the valence edge: the band's two branches lie 11 meV apart, with their spins along [0 1 0]. The edge is a valley away from the k-points at which time reversal makes them meet, so it has no linear coefficient. Of such points the band comes nearest to the edge at the zone-boundary point k = (0.5, 0.5, 0), 102 meV lower, near which its branches part by 2αk, with α of 0.08 eV Å roughly along [0 2 3], under 0.05 along [3 −2 3], and next to nothing at right angles to both.", "Spins at the conduction edge: the band's two branches lie 4.5 meV apart. The edge lies 0.021 Å⁻¹ from the zone-boundary point k = (1, 0, 0), where time reversal makes them meet, and 1.1 meV lower than the band there. Near that point they part by 2αk, with a linear coefficient α of 0.12 eV Å roughly along [1 0 0] and next to nothing across it. The spins keep mostly to one axis, roughly along [1 0 3]. Their component along it makes up 97% of their squared length, with each direction of k weighted by its splitting squared. Rashba's pattern makes up 54% of the spins' squared length, with the same weights."]}, "run_times": {"this_property": ["r²SCAN single point, 2 runs (6 atoms): 8 s (48 k-points) and 19 s (225 k-points) on 4 vCPUs (Intel Xeon).", "r²SCAN single point with band energies, 2 runs (6 atoms, 48 k-points): 13 s (bands at 29 k-points) and 30 s (bands at 107 k-points) on 4 vCPUs (Intel Xeon).", "r²SCAN+SOC single point with band energies (6 atoms, 48 k-points, with a search for the band edges over many further k-points): 35 s on 16 vCPUs (Intel Xeon).", "Together these used 14 vCPU-minutes."]}}